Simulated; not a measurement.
{"formula": "Cs4RhO5", "space_group": "I4", "property": "orbital make-up of the electronic states", "method": {"name": "r²SCAN, with Löwdin's projections of the states", "program": "our DFT code", "known_error": "In our tests on 61 crystals, our DFT code and VASP agreed within 0.05 eV on a centre and 1 point on a share nine times in ten, but another choice of orbitals often changes a share by 10 to 60% of itself, and typically moves a centre by 0.1 eV, or by 0.3 for an early metal's d and 0.7 for a metal's p."}, "notes": ["Our DFT code projects the states on free atoms' orbitals, made orthogonal by Löwdin's method, and our own script averages over energy, so counts and shares are approximate.", "A shell's centre is the mean energy of the middle 80% of its filled states, over all its element's atoms, and its marks are the means around their 10% and 90% points. Its count includes its share of the bonds, so a formally empty shell has one too.", "What a shell has below the lowest energy that is counted, as in the 2s bands of N, O and F, is left out, so its count can be short.", "Energies are from the valence-band top, and states are counted down to −12 eV, or −17 for Cs 5p. A shell may have gaps between its marks, so its centre is a mean and needn't be a level. Weight in a distant band can pull a mark far out, and the centre too.", "The shares of the highest filled and the lowest empty state are means over any states that are degenerate with them. Those within 0.3 eV can differ, since a flatter band nearby can outweigh that state.", "The rest of the states lies in shells that aren't named, such as most elements' outer s, or in no orbital, as between the atoms. Most metals' empty p shells aren't projected on, so their neighbours' counts and shares take in part of that weight.", "The empty d shell of Cs isn't projected on, so the other atoms' shares take in part of that weight.", "These states are calculated without spin–orbit coupling, which would split Cs 5p.", "The remaining notes are on the crystal's structure and ground state.", "r²SCAN can choose the wrong magnetic order, or give one to a crystal that really has none."], "caution": "The crystal's structure or ground state is in some doubt; see the notes after the results.", "values": {"filled_shells": {"Cs 5p": {"electrons_per_atom": 5.9, "centre_eV": -8.06, "lower_mark_eV": -8.8, "upper_mark_eV": -7.3}, "Rh 4d": {"electrons_per_atom": 6.5, "centre_eV": -4.56, "lower_mark_eV": -5.5, "upper_mark_eV": -0.9}, "O 2p": {"electrons_per_atom": 5.0, "centre_eV": -1.98, "lower_mark_eV": -5.1, "upper_mark_eV": -0.3}}, "shares_within_0.3_eV_of_the_valence_band_top_percent": {"O 2p": 73, "Rh 4d": 21, "the rest": 6}, "shares_within_0.3_eV_of_the_conduction_band_bottom_percent": {"O 2p": 53, "Rh 4d": 40, "the rest": 7}, "shares_of_the_highest_filled_state_percent": {"O 2p": 86, "Rh 4d": 9, "the rest": 5}, "shares_of_the_lowest_empty_state_percent": {"O 2p": 50, "Rh 4d": 42, "the rest": 8}}, "structure": {"cell": {"a": 8.834, "c": 5.884}, "sites": [["Cs", "8c", 0.105, 0.2986, 0], ["Rh", "2a", 0, 0, 0.4517], ["O", "2a", 0, 0, 0.1401], ["O", "8c", 0.0686, 0.2027, 0.5027]], "relaxed_in": "r²SCAN", "starting_structure": "a calculated one from the Alexandria database"}, "ground_state": {"method": "r²SCAN", "program": "our DFT code", "energy_above_hull_meV_per_atom": 26, "magnetic_order": "antiferromagnetic"}, "notes_on_the_results": {"notes": ["The highest energy at which Cs 5p holds most of the states is −7.39 eV, and the next band begins 1.85 eV above that.", "The remaining notes are on the crystal's structure and ground state.", "Without a U, the gap in r²SCAN of a compound with moments on an open d shell can be several times too narrow.", "The ground state leaves out spin–orbit coupling, which is strong on Rh, and can change or remove the moments, and with them the order and any gap."]}, "run_times": {"this_property": ["Our DFT code, r²SCAN single point with density of states (20 atoms, 45 k-points, 490-point k-mesh for the density of states, spin-polarised): 75 s on 16 vCPUs (AMD EPYC)."]}}